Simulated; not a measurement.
{"formula": "Fr2AmO4", "space_group": "I4/mmm", "property": "effective masses", "method": {"name": "r²SCAN without spin–orbit coupling or phonons, as the bare bands' conductivity masses, averaged over each edge's carriers at 300 K", "program": "The DFT code and BoltzTraP2 26.3.1"}, "notes": ["A carrier's mass is the harmonic mean over directions.", "The distance to the next band is the least at one k-point, among the states within 0.1 eV of the edge.", "The masses are averaged over magnetic domains.", "The moments are held in their order, which a real crystal may have lost at 300 K. Another order, even of nearly the same energy, can halve or double a heavy mass.", "Values are capped at 50 mₑ. A heavier mass is only rough, and the interpolation's noise can make it far too light.", "In reality an actinide's 5f bands are much changed by spin–orbit coupling and by correlation, which are left out, so the figures for any edge that is made of them are only a rough guide.", "The remaining notes are on the crystal's structure and ground state.", "Rough estimates, from structures that learned potentials relaxed, put some other structures of this formula higher, and DFT didn't calculate them.", "Nearly all the compounds of Am and Fr from which the hull is built are copies of like elements' compounds, so a missing competing phase is likelier than usual.", "A partly filled 5f shell has several states in r²SCAN, and a calculation can end in one that is up to 0.1 eV per atom above the lowest, with another gap and another ranking of the magnetic orders. In our tests against measurement, r²SCAN bound trivalent americium too weakly, by about 0.8 eV for each Am atom, and tetravalent by 0.4. So it can make americium divalent where it really isn't.", "The ground state's moments on americium are the spins alone, without the orbital moments that spin–orbit coupling brings. In trivalent americium, the usual kind, the orbital moment cancels the spin, so americium may really have no moment.", "r²SCAN puts the filled 5f levels of americium too high and the empty ones too low, so the real gap may be much wider than r²SCAN's, as it was by 1.5 to 2 eV in our tests of three dioxides.", "r²SCAN can choose the wrong magnetic order, or give one to a crystal that really has none."], "caution": "Some of these results are doubtful; see the notes after them.", "values": {"electron_mass_mₑ": 4.2, "electron_masses_by_direction_mₑ": {"in the ab plane": 2.8, "along c": "over 50"}, "electron_density_of_states_mass_mₑ": 8.4, "effective_density_of_conduction_states_at_300_K_per_cm3": 6.1e+20, "distance_to_the_next_conduction_band_of_its_spin_eV": 0.19, "hole_mass_mₑ": 4.9, "hole_masses_by_direction_mₑ": {"in the ab plane": 3.3, "along c": "over 50"}, "hole_density_of_states_mass_mₑ": 7.3, "effective_density_of_valence_states_at_300_K_per_cm3": 5e+20, "distance_to_the_next_valence_band_of_its_spin_eV": 0.15}, "structure": {"cell": {"a": 4.428, "c": 15.329}, "sites": [["Fr", "4e", 0, 0, 0.3496], ["Am", "2a", 0, 0, 0], ["O", "4c", 0, 0.5, 0], ["O", "4e", 0, 0, 0.1217]], "relaxed_in": "r²SCAN", "starting_structure": "a guess, made by putting other elements into another crystal's structure, with its cell estimated from like compounds, by learned potentials and a fit to DFT's volumes"}, "ground_state": {"method": "r²SCAN", "program": "dft", "energy_above_hull_meV_per_atom": 0, "magnetic_order": "antiferromagnetic", "kind_of_order_is_decided_in_this_method": false}, "notes_on_the_results": {"notes": ["Electrons: 2.80 mₑ in the ab plane and 40000 along c, with a harmonic mean of 4.20. Their density-of-states mass, with all bands and valleys, is 8.38 mₑ. At the edge's own wavevector, the next band of its spin lies 0.25 eV higher. Among the states within 0.1 eV of the edge, that vertical distance falls to about 0.19 eV.", "Holes: 3.28 mₑ in the ab plane and 7500 along c, with a harmonic mean of 4.92. Their density-of-states mass, with all bands and valleys, is 7.34 mₑ. At the edge's own wavevector, the next band of its spin lies 0.23 eV lower. Among the states within 0.1 eV of the edge, that vertical distance falls to about 0.15 eV.", "The gap of these bands, 0.40 eV, is well under HSE06's, 1.66, so their edges may be other states than the real ones, or have other shapes.", "The magnetic cell is twice as large as the crystal's primitive cell. That folds the bands, so the next band can be the same one, brought from another wavevector.", "The remaining notes are on the crystal's structure and ground state.", "The magnetic order is undecided, since the states that were compared may fill their orbitals differently."], "on_the_method": {"known_error": "We have no test on magnets or on bands as narrow as its electrons' and holes', whose masses depend strongly on the functional, and whose real carriers often hop as small polarons."}}, "run_times": {"this_property": ["r²SCAN single point with band energies, 4 runs (14 atoms, 144 k-points, spin-polarised): from 80 s (bands at 58 k-points) to 2.0 min (bands at 320 k-points) on 16 vCPUs (Intel Xeon), summing to 7.0 min.", "BoltzTraP2, band interpolation and Boltzmann transport (14 atoms, 8 bands, 313 irreducible k-points): 3 s on 4 vCPUs (AMD EPYC).", "Together these used 1.9 vCPU-hours."]}}